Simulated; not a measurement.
{"formula": "UI2Br2", "space_group": "C2/c", "property": "effective masses", "method": {"name": "r²SCAN+rVV10 without spin–orbit coupling or phonons, as the bare bands' conductivity masses, averaged over each edge's carriers at 300 K", "program": "The DFT code and BoltzTraP2 26.3.1"}, "notes": ["A carrier's mass is the harmonic mean over directions.", "The distance to the next band is the least at one k-point, among the states within 0.1 eV of the edge.", "A density-of-states mass is that of one band with both spins which would hold as many carriers.", "The moments are held in their order, which a real crystal may have lost at 300 K. Another order, even of nearly the same energy, can halve or double a heavy mass.", "In reality an actinide's 5f bands are much changed by spin–orbit coupling and by correlation, which are left out, so the figures for any edge that is made of them are only a rough guide.", "The remaining notes are on the crystal's structure and ground state.", "A partly filled 5f shell has several states in r²SCAN, and a calculation can end in one that is up to 0.1 eV per atom above the lowest, with another gap and another ranking of the magnetic orders.", "The ground state's moments on uranium are the spins alone, without the orbital moments that spin–orbit coupling brings. The real moments on uranium, and their order, may be quite different, or they may vanish.", "r²SCAN puts the filled 5f levels of uranium too high and the empty ones too low, so the real gap may be much wider than r²SCAN's, as it was by 1.5 to 2 eV in our tests of three dioxides.", "With spin–orbit coupling a gap in r²SCAN+rVV10 is usually too narrow, so it needn't be nearer the real one than the gap without.", "r²SCAN+rVV10 can choose the wrong magnetic order, or give one to a crystal that really has none."], "caution": "Some of these results are doubtful; see the notes after them.", "structure": {"cell": {"a": 13.503, "b": 8.225, "c": 7.27, "beta": 90.72}, "sites": [["U", "4e", 0, 0.1437, 0.25], ["I", "8f", 0.134, 0.3823, 0.104], ["Br", "8f", 0.1154, 0.1077, 0.5847]], "relaxed_in": "r²SCAN+rVV10", "starting_structure": "a calculated one, made by putting other elements into a structure from the Materials Project or the Crystallography Open Database and relaxing it with the learned potential PET-OMat"}, "values": {"electron_mass_mₑ": 5.0, "electron_masses_by_direction_mₑ": {"at 13° from [10−1]": 2.5, "along b": 7.5, "at 21° from [101]": 14}, "electron_density_of_states_mass_mₑ": 3.3, "effective_density_of_conduction_states_at_300_K_per_cm3": 1.5e+20, "conduction_bottom_at": "Γ", "distance_to_the_next_conduction_band_of_its_spin_eV": 0.08, "distance_to_the_conduction_bottom_of_the_other_spin_eV": 1.02, "hole_mass_mₑ": 11, "hole_masses_by_direction_mₑ": {"at 7° from [10−1]": 6.7, "at 26° from [101]": 11, "along b": 25}, "hole_density_of_states_mass_mₑ": 6.2, "effective_density_of_valence_states_at_300_K_per_cm3": 3.9e+20, "valence_top_at": "Γ", "distance_to_the_next_valence_band_of_its_spin_eV": 0.0, "distance_to_the_valence_top_of_the_other_spin_eV": 0.42}, "ground_state": {"method": "r²SCAN+rVV10", "program": "dft", "energy_above_hull_meV_per_atom": 30, "magnetic_order": "ferromagnetic", "kind_of_order_is_decided_in_this_method": false}, "notes_on_the_results": {"notes": ["The gap of these bands, 0.73 eV, is well under HSE06's, 1.99, so their edges may be other states than the real ones, or have other shapes.", "The remaining notes are on the crystal's structure and ground state.", "The crystal's relaxation moved far from the starting structure.", "The magnetic order is undecided, since an order that lay near or below parallel spins in rougher runs has no final run on this structure."], "on_the_method": {"known_error": "We have no test on magnets or on bands as narrow as its electrons' and holes', whose masses depend strongly on the functional, and whose real carriers often hop as small polarons."}}, "run_times": {"this_property": ["r²SCAN+rVV10 single point with band energies, 5 runs (10 atoms, 120 k-points, spin-polarised): from 66 s (bands at 295 k-points) to 3.0 min (bands at 320 k-points) on 16 vCPUs, summing to 8.5 min.", "BoltzTraP2, band interpolation and Boltzmann transport (10 atoms, 11 bands, 553 irreducible k-points): 8 s on 4 vCPUs (AMD EPYC).", "Together these used 2.3 vCPU-hours."]}}